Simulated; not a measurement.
{"film": "amorphous In–Zn oxide (In:Zn = 1:2)", "defect": "one added H", "method": "Plane-wave PAW DFT in VASP 6.6.1, with the potentials In_d, Ga_d_GW, Zn, O and H, at 450 eV, in a periodic amorphous cell of about 72 metal atoms, made self-consistent at the one k-point (¼, ¼, ¼). Each run begins with a rough one in PBEsol, which in a charged cell gives a BRMIX warning, as it starts from neutral atoms. Every run is a single point at a structure that r²SCAN relaxed in our DFT code, in a cell that a learned potential had quenched. A defect's structure is a minimum from a search about one site. It needn't be the lowest there, nor its charge the stable one. The cell has one defect for about 100 O, and a uniform background cancels any charge. Its O are matched to the perfect film's by the least movement, which also names any vacant site, and a distance from the defect is from the nearest of that site and its H. r²SCAN and LAK are meta-GGAs, and HSE06 is a screened hybrid. A hyperfine coupling, as ESR or ENDOR sees it, is between the cell's one unpaired electron and a nucleus, with the atoms at rest, scalar relativity and no spin–orbit coupling. It has an isotropic (Fermi contact) part and a dipolar one, and its principal values include both. The core's polarisation is included for O, and left out for the metals. The nuclear g-factors are 5.586 for ¹H, −0.758 for ¹⁷O, 1.231 for ¹¹⁵In, 1.344 for ⁶⁹Ga and 0.350 for ⁶⁷Zn, from PySCF's table. An atom's spin is that within its own sphere, so the atoms' spins add up to less than one, and H's small sphere holds only about 37% of a neutral H atom's. The spread is the share of the atoms over which the spin lies, by the participation ratio of their spins' sizes. The pattern's standard deviation is that in field of all the ESR lines together, resolved splittings included, from the couplings of all the cell's In, Ga and H, taken as those isotopes, over all directions, at a g of 2 and in a much greater field. It isn't one line's width, and where one nucleus gives most of it, ESR may see separate lines. In, Ga and Zn count as bonded to O within 2.65, 2.35 and 2.5 Å, and to H within 2.45, 2.2 and 2.25, and H to O within 1.3.", "film's_making": "The film is modelled by 7 cubic, periodic and stoichiometric cells of 156 atoms, with no surface and no hydrogen of their own. A learned potential cooled each from a melt, at 10 K/ps from 1,900 to 700 K, at no pressure. 1 more of this film's cells was dropped for beginning to crystallise. r²SCAN relaxed the cells to zero pressure, though a cube keeps a shear stress of about 1 GPa, and aged them: it put a vacancy (neutral, and +2) or a proton at each O, or a hydride beside each metal atom, relaxed, undid that and relaxed again, and kept any form that was over 0.04 eV lower with no O–O or metal–metal bond. A wider search can still find lower ones. A sputtered or ALD film isn't made so, and its structure may differ.", "known_errors": "Such a form is almost never the stable one, and many sites have none. Of about 2,100, 99% lay over the mean of the two neighbouring charges in HSE06, and a neutral H atom by 1.7 to 3.2 eV. In eight small radicals in r²SCAN, each element's largest principal values were on average within 3% of those of PySCF with all electrons. In another, whose spin lies in a p orbital of O, r²SCAN's isotropic part there was 50% too large, and HSE06's 4%. At a Zn with spin in its d shell, the core's term that is left out can exceed the isotropic coupling. In six defects' cells in r²SCAN, four k-points moved the largest isotropic coupling by at most 3%, though in three the gap closed, so a larger cell, which wasn't tried, might not hold the electron so. LAK's and HSE06's values are at r²SCAN's structure, and would differ at their own. No second code has repeated a film.", "lab_check": "Against the largest principal values at ten nuclei, of interstitial Zn in ZnSe, H in CaF₂, muonium in MgO and the radicals ZnH, GaO and InO, HSE06's median miss was 5%, with eight within 30%, which passes our bars of 15% and three quarters. r²SCAN's was 5%, and LAK's 6%. But the only Ga and In among them, in GaO and InO, were 46 and 68% too small in HSE06, 30 and 44% in r²SCAN, and 10 and 12% in LAK. We found no measured coupling of a vacancy, or in a film.", "series": "Hyperfine couplings: added H atoms in amorphous In–Zn oxide (In:Zn = 1:2)", "cell": {"name": "cell 7, site 140", "atoms_with_no_defect": "In24 Zn48 O84", "side_Å": 12.44, "film's_density_g/cm³": 6.17}, "charge": "0", "hydrogen_is": "H on metal", "about_this_form": ["This form is a minimum in r²SCAN, but not in HSE06. Relaxing it in HSE06 in our DFT code led to another structure, with a move of 1.7 Å and a formation energy about 2.1 eV lower, whose highest electron lies in the conduction band. All values here, HSE06's included, are at r²SCAN's structure."], "electrons": "one fewer than O²⁻, OH⁻, H⁻ and H₂ need, as with a neutral H atom or a hole on O", "energy_over_the_mean_of_the_two_neighbouring_charges'_forms_(at_−1,_the_one_that_was_searched_as_H⁻_on_metal)_in_HSE06_in_dft,_which_is_positive_if_this_form_is_never_the_stable_one_eV": 2.36, "spin's_spread": {"r²SCAN": 0.055, "LAK": 0.056, "HSE06": 0.036}, "atom_with_the_most_spin_in_its_sphere": {"r²SCAN": "O 112", "LAK": "O 112", "HSE06": "O 112"}, "nuclei,_which_are_any_H_and_the_atoms_with_the_most_spin_or_contact_density": [{"nucleus": "¹H of atom 156", "neighbours_(and_how_many_O_each_metal_has)": "Zn at 1.66 Å (4 O), Zn at 1.78 Å (3 O); nearest O at 2.28 and 2.42 Å", "spin_in_s,_p_and_d": {"r²SCAN": "0.132 0.000 0.000", "LAK": "0.131 0.000 0.000", "HSE06": "0.165 0.000 0.000"}, "isotropic_coupling_MHz": {"HSE06": 631}, "principal_values_MHz": {"HSE06": [629, 631, 633]}}, {"nucleus": "¹⁷O of atom 112", "neighbours_(and_how_many_O_each_metal_has)": "Zn at 1.90 Å (4 O), Zn at 2.06 Å (4 O), In at 2.23 Å (6 O), Zn at 2.26 Å (4 O); H at 2.28 Å", "from_the_defect_Å": 2.28, "in_the_perfect_film": "Zn at 1.90 Å (4 O), Zn at 1.98 Å (4 O), Zn at 2.22 Å (4 O), In at 2.32 Å (6 O)", "moved_from_there_Å": 0.73, "spin_in_s,_p_and_d": {"r²SCAN": "0.007 0.220 0.000", "LAK": "0.007 0.226 0.000", "HSE06": "0.009 0.282 0.000"}, "isotropic_coupling_MHz": {"HSE06": -50}, "principal_values_MHz": {"HSE06": [2, 3, -156]}}, {"nucleus": "¹⁷O of atom 129", "neighbours_(and_how_many_O_each_metal_has)": "Zn at 1.95 Å (4 O), Zn at 1.95 Å (3 O), Zn at 2.07 Å (4 O), In at 2.09 Å (5 O)", "from_the_defect_Å": 2.42, "in_the_perfect_film": "Zn at 1.95 Å (4 O), Zn at 1.96 Å (4 O), In at 2.09 Å (5 O), Zn at 2.14 Å (4 O)", "moved_from_there_Å": 0.21, "spin_in_s,_p_and_d": {"r²SCAN": "0.003 0.085 0.000", "LAK": "0.003 0.089 0.000", "HSE06": "0.003 0.090 0.000"}, "isotropic_coupling_MHz": {"HSE06": -17.8}, "principal_values_MHz": {"HSE06": [-0.2, -0.7, -52.4]}}, {"nucleus": "⁶⁷Zn of atom 44", "neighbours": "O at 1.94, 1.99, 2.06 and 2.24 Å; H at 1.66 Å; nearest metal Zn at 2.76 Å", "from_the_defect_Å": 1.66, "in_the_perfect_film": "O at 1.89, 1.90, 2.02 and 2.09 Å; nearest metal Zn at 2.74 Å", "moved_from_there_Å": 0.27, "spin_in_s,_p_and_d": {"r²SCAN": "-0.004 0.005 0.058", "LAK": "-0.004 0.004 0.060", "HSE06": "-0.006 0.007 0.054"}, "isotropic_coupling_MHz": {"HSE06": -27.2}, "principal_values_MHz": {"HSE06": [-12.9, -27.8, -40.9]}}, {"nucleus": "⁶⁷Zn of atom 60", "neighbours": "O at 1.90, 1.92 and 1.95 Å; H at 1.78 Å; nearest metal Zn at 2.76 Å", "from_the_defect_Å": 1.78, "in_the_perfect_film": "O at 1.91, 1.95, 1.96 and 2.22 Å; nearest metal Zn at 2.81 Å", "moved_from_there_Å": 0.31, "spin_in_s,_p_and_d": {"r²SCAN": "-0.006 0.009 0.046", "LAK": "-0.007 0.008 0.048", "HSE06": "-0.007 0.012 0.040"}, "isotropic_coupling_MHz": {"HSE06": -33.7}, "principal_values_MHz": {"HSE06": [-21.4, -35.3, -44.6]}}, {"nucleus": "¹¹⁵In of atom 20", "neighbours": "O at 2.08, 2.09, 2.17, 2.23 and 2.28 Å; nearest metal Zn at 3.08 Å", "from_the_defect_Å": 2.8, "in_the_perfect_film": "O at 2.08, 2.09, 2.17, 2.21 and 2.29 Å; nearest metal Zn at 3.08 Å", "moved_from_there_Å": 0.04, "spin_in_s,_p_and_d": {"r²SCAN": "-0.001 -0.002 -0.001", "LAK": "-0.002 -0.003 -0.001", "HSE06": "-0.002 -0.002 -0.001"}, "isotropic_coupling_MHz": {"HSE06": -40.8}, "principal_values_MHz": {"HSE06": [-39.8, -40.6, -41.9]}}, {"nucleus": "¹¹⁵In of atom 21", "neighbours": "O at 2.13, 2.13, 2.14, 2.23, 2.24 and 2.35 Å; nearest metal Zn at 2.98 Å", "from_the_defect_Å": 3.66, "in_the_perfect_film": "O at 2.13, 2.14, 2.19, 2.20, 2.28 and 2.32 Å; nearest metal Zn at 3.00 Å", "moved_from_there_Å": 0.21, "spin_in_s,_p_and_d": {"r²SCAN": "-0.002 -0.002 0.001", "LAK": "-0.003 -0.002 0.001", "HSE06": "-0.003 -0.002 0.001"}, "isotropic_coupling_MHz": {"HSE06": -74.3}, "principal_values_MHz": {"HSE06": [-73.8, -74.5, -74.5]}}], "ESR_pattern's_standard_deviation_mT": {"whole": {"r²SCAN": 12.6, "LAK": 12.8, "HSE06": 14.4}, "without_the_nucleus_that_adds_most": {"r²SCAN": 8.5, "LAK": 9.0, "HSE06": 9.0}}, "run_times": ["r²SCAN single point with spin, and hyperfine couplings, in VASP (157 atoms): 1,566 s on 16 vCPUs (Intel Xeon).", "LAK single point with spin, and hyperfine couplings, in VASP (157 atoms): 1,004 s on 16 vCPUs (Intel Xeon).", "HSE06 single point with spin, and hyperfine couplings, in VASP (157 atoms): 3,909 s on 32 vCPUs (Intel Xeon)."]}